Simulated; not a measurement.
{"formula": "VWRu", "space_group": "P4/nmm", "property": "electric field gradients and quadrupole couplings", "method": {"name": "r²SCAN", "program": "dft", "known_error": "In our tests on 74 crystals, 83 quadrupole couplings of various elements lay typically 10% from the measured ones, and within 25% four times in five, though small ones can be far off."}, "notes": ["The gradients are for atoms at rest. Vzz is the tensor's principal value of largest size. A coupling is the size of eQVzz/h, for the isotope's tabulated quadrupole moment Q (Stone, IAEA, INDC(NDS)-0833, 2021).", "Spin–orbit coupling is left out, which can move the gradients at and beside W. In our tests it moved some heavy elements' by next to nothing, and Bi's in Bi₂Se₃ by over half.", "We haven't compared a gradient at W with measurement, so the known error doesn't cover it."], "caution": "Some of these results are doubtful; see the notes after them.", "structure": {"origin_choice": 2, "cell": {"a": 3.042, "c": 9.28}, "sites": [["V", "2c", 0.25, 0.25, 0.2421], ["W", "2c", 0.25, 0.25, 0.5845], ["Ru", "2c", 0.25, 0.25, 0.9005]], "relaxed_in": "r²SCAN", "starting_structure": "a calculated one from the Alexandria database"}, "values": {"sites": {"V": {"Vzz_1e21_V_per_m2": 0.55, "asymmetry": 0.0, "Vzz_axis": "along c", "isotope": "51V", "quadrupole_coupling_size_MHz": 0.696, "highest_NQR_line_MHz": 0.149}, "W": {"Vzz_1e21_V_per_m2": 9.23, "asymmetry": 0.0}, "Ru": {"Vzz_1e21_V_per_m2": -1.11, "asymmetry": 0.0, "isotope": "101Ru", "quadrupole_coupling_size_MHz": 12.4, "highest_NQR_line_MHz": 3.72}}}, "ground_state": {"method": "r²SCAN", "program": "dft", "energy_above_hull_meV_per_atom": 101, "magnetic_order": "none"}, "notes_on_the_results": {"notes": ["At V, a coarser mesh of k-points changes the gradient by 5%.", "By Löwdin's projections, V's d orbitals hold 3.86 electrons, and dxy + dx²−y² − (dxz + dyz)/2 − dz² is −0.01, with z along the axis of Vzz. These counts move charge from anions to cations, so they compare only between sites with like neighbours, and to about 0.03 electron. A positive imbalance makes Vzz more positive, but uneven p orbitals, which aren't counted, often outweigh it.", "At W and Ru, a coarser mesh of k-points may change the gradient by up to a quarter, or by 0.04 × 10²¹ V/m² where it is small."]}, "run_times": {"this_property": ["r²SCAN single point with electric field gradients (6 atoms, 4,332 k-points): 11 s on 16 vCPUs (AMD EPYC).", "r²SCAN single point with electric field gradients (6 atoms, 2,250 k-points): 19 s on 4 vCPUs (Intel Xeon).", "r²SCAN single point (6 atoms, 1,014 k-points): 12 s on 4 vCPUs (AMD EPYC).", "Together these used 5.0 vCPU-minutes."]}}